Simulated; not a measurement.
{"formula": "Ba4HfO6", "space_group": "R-3c", "property": "core-level shift in X-ray photoemission", "of": {"line": "Hf 4f", "reference": "hafnium, in space group 194"}, "method": {"name": "r²SCAN without spin–orbit coupling, with a core electron taken out of one atom in a supercell of 44 atoms, and the valence electrons relaxed (ΔSCF). Our own script subtracts the reference crystal's result", "program": "VASP 6.6.1, with our DFT code and pydefect 0.10.1 for a charged supercell's images", "known_error": "In our tests on 16 lines of oxides with a gap, 11 shifts were 0.4 to 1.5 eV above the measured ones, by 1.1 on average, and the others, which were Ti's and those of the narrow-gap Bi₂O₂Se, were up to 0.8 below them."}, "notes": ["The hole leaves the supercell charged. The screening part includes a correction of +0.56 eV for its periodic images, with the electrons' permittivity of 3.9 to 4.2 that our DFT code gives in r²SCAN.", "Counted from the valence band's top, as the known error's measurements of such crystals are too, a shift tells as much of that top as of the atom's charge. Counted from the Fermi level, as most spectra are, the line would lie higher by up to that top's real distance from the conduction band. The top is r²SCAN's, whose error differs between kinds of state, so a small shift between two crystals with unlike tops may be the functional's.", "A positive shift is a higher binding energy than the reference's. The initial-state part is from the level's depth in the ground state, and the screening part is positive where the hole is screened less well than in the reference. Satellites, vibrations and surfaces are left out.", "The level's depth is from the crystal's own cell, and the screening part from two runs of the supercell with the same settings, with the hole and without. There the hole's atom is a species of its own, and the others may have softer PAW files.", "The reference was calculated at its measured structure.", "The remaining notes are on the crystal's structure and ground state.", "The gap in r²SCAN is typically 20 to 30% too narrow, by our tests."], "structure": {"cell": {"a": 10.391, "c": 12.909}, "sites": [["Ba", "6a", 0, 0, 0.25], ["Ba", "18e", 0.3612, 0, 0.25], ["Hf", "6b", 0, 0, 0], ["O", "36f", 0.0229, 0.1762, 0.4043]], "relaxed_in": "r²SCAN", "starting_structure": "a calculated one from the Alexandria database"}, "values": {"binding_energy_from_the_valence_band_top_eV": 13.72, "binding_energy_shift_eV": -0.48, "initial_state_part_eV": -2.35, "screening_part_eV": 1.86, "counted_from": "the valence band's top", "reference_counted_from": "the Fermi level"}, "ground_state": {"method": "r²SCAN", "program": "our DFT code", "energy_above_hull_meV_per_atom": 58, "magnetic_order": "none"}, "run_times": {"this_property": ["Our DFT code, r²SCAN DFPT permittivity and Born charges with their ground state (22 atoms, 3×3×3 k-mesh, further k-points of its own for the field's response): 22 s on 16 vCPUs (AMD EPYC).", "pydefect, image-charge correction: 2 s on 4 vCPUs (Intel Xeon).", "Its runs, timed or not, include those on its reference."]}}